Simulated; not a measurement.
{"formula": "K2Sc2Sb2S", "space_group": "I4/mmm", "property": "orbital make-up of the electronic states", "method": {"name": "r²SCAN+rVV10, with Löwdin's projections of the states", "program": "our DFT code", "known_error": "In our tests on 61 crystals, our DFT code and VASP agreed within 0.05 eV on a centre and 1 point on a share nine times in ten, but another choice of orbitals often changes a share by 10 to 60% of itself, and typically moves a centre by 0.1 eV, or by 0.3 for an early metal's d and 0.7 for a metal's p."}, "notes": ["Our DFT code projects the states on free atoms' orbitals, made orthogonal by Löwdin's method, and our own script averages over energy, so counts and shares are approximate.", "A shell's centre is the mean energy of the middle 80% of its filled states, over all its element's atoms, and its marks are the means around their 10% and 90% points. Its count includes its share of the bonds, so a formally empty shell has one too.", "Energies are from the Fermi level, and states are counted down to −17 eV. A shell may have gaps between its marks, so its centre is a mean and needn't be a level. Weight in a distant band can pull a mark far out, and the centre too.", "Densities of states are of both spins, and are converged to about 5%, except beside narrow peaks and in dips. Those at the Fermi level are averaged over about 0.1 eV, so beside a steep edge they take in its tail.", "The empty d shell of K isn't projected on, though those of Ca, Sr and Ba are. So the other atoms' figures take in part of that weight, and can read up to about a fifth higher than they would beside one of those three.", "The rest of the states lies in shells that aren't named, such as most elements' outer s, or in no orbital, as between the atoms. Most metals' empty p shells aren't projected on, so their neighbours' counts and shares take in part of that weight.", "The d shell of Sc is wide enough to take in part of the neighbours' states, so its weight in the filled states and at the Fermi level can be too high.", "These states are calculated without spin–orbit coupling, which would split Sb 5p."], "values": {"filled_shells": {"K 3p": {"electrons_per_atom": 6.0, "centre_eV": -14.78, "lower_mark_eV": -14.9, "upper_mark_eV": -14.6}, "Sc 3d": {"electrons_per_atom": 1.8, "centre_eV": -2.75, "lower_mark_eV": null, "upper_mark_eV": -1.0}, "Sb 5s": {"electrons_per_atom": 1.7, "centre_eV": -8.65, "lower_mark_eV": -9.1, "upper_mark_eV": -7.2}, "Sb 5p": {"electrons_per_atom": 4.3, "centre_eV": -1.68, "lower_mark_eV": -2.9, "upper_mark_eV": -0.5}, "S 3p": {"electrons_per_atom": 4.8, "centre_eV": -4.75, "lower_mark_eV": -5.7, "upper_mark_eV": -3.4}}, "states_at_the_fermi_level_per_eV_per_atom": 0.18, "mean_states_per_eV_per_atom_in_ranges_from_the_fermi_level": {"−1.5 to 0 eV": 0.43, "−0.3 to 0 eV": 0.27, "0 to 0.3 eV": 0.13, "0 to 1.5 eV": 0.5}, "shares_at_the_fermi_level_percent": {"Sb 5p": 66, "Sc 3d": 22, "S 3p": 5, "Sb 5s": 1, "the rest": 6}, "states_at_the_fermi_level_per_eV_per_atom_of_its_element": {"Sc 3d": 0.14, "Sb 5s": 0.006, "Sb 5p": 0.41, "S 3p": 0.056}}, "structure": {"cell": {"a": 4.899, "c": 17.511}, "sites": [["K", "4e", 0, 0, 0.181], ["Sc", "4c", 0, 0.5, 0], ["Sb", "4e", 0, 0, 0.3905], ["S", "2a", 0, 0, 0]], "relaxed_in": "r²SCAN+rVV10", "starting_structure": "a calculated one from the Alexandria database"}, "ground_state": {"method": "r²SCAN+rVV10", "program": "our DFT code", "energy_above_hull_meV_per_atom": 0, "magnetic_order": "none"}, "notes_on_the_results": {"notes": ["Part of Sc 3d lies far down, among the s bands, which pull its lower mark down to −7.9 eV, so that isn't given as a value.", "Within 1.5 eV of the Fermi level the density of states, per eV and atom and averaged over about 0.1 eV, is highest (1.65) at the lower end of that range. Within 1.5 eV of the Fermi level it is lowest (0.12) at +0.25 eV."]}, "run_times": {"this_property": ["Our DFT code, r²SCAN+rVV10 single point with density of states (7 atoms, 8×8×8 k-mesh, 14×14×14 k-mesh for the density of states): 13 s on 16 vCPUs (AMD EPYC)."]}}